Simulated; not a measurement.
{"formula": "Pd6AuZn", "space_group": "P4/mmm", "property": "electric field gradients and quadrupole couplings", "method": {"name": "r²SCAN", "program": "our DFT code", "known_error": "These runs use's own PAW data, which differ from the ground state's."}, "notes": ["The gradients are for atoms at rest. Vzz is the tensor's principal value of largest size. A coupling is the size of eQVzz/h, for the isotope's tabulated quadrupole moment Q (Stone, IAEA, INDC(NDS)-0833, 2021). A site's number counts its element's sites in the structure's order.", "Spin–orbit coupling is left out, which can move the gradients at and beside Au. In our tests it moved some heavy elements' by next to nothing, and Bi's in Bi₂Se₃ by over half."], "caution": "Some of these results are doubtful; see the notes after them.", "structure": {"cell": {"a": 3.949, "c": 7.7}, "sites": [["Pd", "1a", 0, 0, 0], ["Pd", "1b", 0, 0, 0.5], ["Pd", "4i", 0, 0.5, 0.2594], ["Au", "1c", 0.5, 0.5, 0], ["Zn", "1d", 0.5, 0.5, 0.5]], "relaxed_in": "r²SCAN", "starting_structure": "a calculated one from the Alexandria database"}, "values": {"sites": {"Pd1": {"Vzz_1e21_V_per_m2": 3.33, "asymmetry": 0.0, "isotope": "105Pd", "quadrupole_coupling_size_MHz": 53.1, "highest_NQR_line_MHz": 15.9}, "Pd2": {"Vzz_1e21_V_per_m2": -0.17, "asymmetry": 0.0, "isotope": "105Pd", "quadrupole_coupling_size_MHz": 2.64, "highest_NQR_line_MHz": 0.793}, "Pd3": {"Vzz_1e21_V_per_m2": -1.17, "asymmetry": 0.05, "isotope": "105Pd", "quadrupole_coupling_size_MHz": 18.7, "highest_NQR_line_MHz": 5.6}, "Au": {"Vzz_1e21_V_per_m2": 0.68, "asymmetry": 0.0, "Vzz_axis": "along c", "isotope": "197Au", "quadrupole_coupling_size_MHz": 9.0, "highest_NQR_line_MHz": 4.5}, "Zn": {"Vzz_1e21_V_per_m2": -0.39, "asymmetry": 0.0, "isotope": "67Zn", "quadrupole_coupling_size_MHz": 1.15, "highest_NQR_line_MHz": 0.344}}}, "ground_state": {"method": "r²SCAN", "program": "our DFT code", "energy_above_hull_meV_per_atom": 8, "magnetic_order": "none"}, "notes_on_the_results": {"notes": ["At Au, a coarser mesh of k-points changes the gradient by 12%.", "By Löwdin's projections in our DFT code, Au's d orbitals hold 9.71 electrons, and dxy + dx²−y² − (dxz + dyz)/2 − dz² is 0.00, with z along the axis of Vzz. These counts move charge from anions to cations, so they compare only between sites with like neighbours, and to about 0.03 electron. A positive imbalance makes Vzz more positive, but uneven p orbitals, which aren't counted, often outweigh it.", "The gradient at Pd1, Pd2 and Pd3 is what is left of large parts that cancel. In our repeats of gradients over 0.3 × 10²¹ V/m² that passed our other checks, our DFT code's and VASP's sizes differed by over a quarter at 3 of 36 sites of Pd.", "The gradient at Au is less sure than the known error says. Those of linear gold(I) were 11 to 38% too small, and those of square-planar gold(III) up to 1.9 mm/s off, most of all where the measured one is near zero.", "At Pd1, Pd2, Pd3 and Zn, a coarser mesh of k-points may change the gradient by up to a quarter, or by 0.04 × 10²¹ V/m² where it is small.", "The remaining notes are on the crystal's structure and ground state.", "Another structure of this formula, one from Alexandria in space group C2/m, lies 6 meV per atom below the crystal."]}, "run_times": {"this_property": ["Our DFT code, r²SCAN single point with electric field gradients (8 atoms, 3,150 k-points): 2.0 min on 4 vCPUs (Intel Xeon).", "Our DFT code, r²SCAN single point with electric field gradients on a coarser k-mesh as a check (8 atoms, 1,536 k-points): 27 s on 4 vCPUs (Intel Xeon).", "Our DFT code, r²SCAN single point (8 atoms, 810 k-points): 18 s on 4 vCPUs (AMD EPYC).", "Together these used 11 vCPU-minutes."]}}